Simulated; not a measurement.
{"formula": "HfAgAu", "space_group": "P4/mmm", "property": "relaxed structure and formation energy", "method": {"name": "r²SCAN", "program": "our DFT code", "known_error": "On alloys and other crystals with few anions or none in our tests, it missed measured formation enthalpies by 0.05 eV per atom and volumes by 1.5% on average. Its competing phases and elements may have used any of our builds. Put on one zero, their energies agreed within 0.13 meV per atom in nine of ten, but about one magnetic run in fifty ended in another state."}, "notes": ["A learned potential took the relaxation's first steps, and DFT finished it. No distortion of lower symmetry was looked for, except any that an order of spins or orbitals brings, so the crystal may be unstable against one.", "The values with spin–orbit coupling rest on a further run, with no atom moved and the spins started along c. All the others leave it out. In our tests on six compounds, our DFT code and VASP differed by 0.01 eV per atom on average in the coupling's effect on the formation energy.", "The hull is built from a list of measured and predicted phases of these elements, in the same method. Most of those were relaxed by a learned potential and then loosely by DFT, which in a few left the potential's cell as it was.", "In our tests the cohesive energies of 22 transition metals missed by 0.4 eV per atom on average, and a compound carries its elements' errors in proportion.", "The states at the Fermi level are averaged over about 0.1 eV.", "A label such as Hf1 counts that element's sites, in the structure's order.", "The formation energy is relative to hcp Hf, fcc Ag and fcc Au.", "Our list of phases has no other structure of this formula, so none was compared."], "caution": "Some of these results are doubtful; see the notes after them.", "values": {"formation_energy_eV_per_atom": -0.308, "energy_above_hull_meV_per_atom": 82, "cohesive_energy_eV_per_atom": 4.53, "band_gap_eV": 0.0, "states_at_fermi_level_per_eV_per_atom": 0.32, "unenhanced_sommerfeld_coefficient_mJ_per_K2_per_mol_of_atoms": 0.75, "density_g_per_cm3": 14.58, "volume_Å3_per_atom": 18.35, "magnetic_order": "ferrimagnetic", "kind_of_order_is_decided_in_this_method": false, "net_moment_μB_per_formula_unit": 0.1, "formation_energy_with_spin_orbit_eV_per_atom": -0.327, "band_gap_with_spin_orbit_eV": 0.0, "states_at_fermi_level_with_spin_orbit_per_eV_per_atom": 0.36, "dimensions_of_bonding": 3, "is_polar": false, "nearest_neighbours_Å": {"Ag–Au": 2.88, "Hf–Ag": 2.91, "Hf–Au": 2.91}, "neighbours": {"Hf1": "8 Au at 2.91 Å, 2 Ag at 2.92 Å and 4 Hf at 3.54 Å", "Hf2": "8 Ag at 2.91 Å, 2 Au at 2.91 Å and 4 Hf at 3.54 Å", "Ag": "4 Au at 2.88 Å, 5 Hf (4 at 2.91 and 1 at 2.92 Å) and 1 Ag at 2.98 Å", "Au": "4 Ag at 2.88 Å, 5 Hf at 2.91 Å and 1 Au at 2.99 Å"}, "lowest_mixture_of_other_formulas": [{"formula": "HfAu", "space_group": "P4/nmm", "share_of_atoms": 0.667, "formation_energy_eV_per_atom": -0.584, "structure_is_from": "the Materials Project"}, {"formula": "Ag", "share_of_atoms": 0.333}], "energy_above_that_mixture_meV_per_atom": 82}, "structure": {"cell": {"a": 3.535, "c": 8.809}, "sites": [["Hf", "1a", 0, 0, 0], ["Hf", "1d", 0.5, 0.5, 0.5], ["Ag", "2g", 0, 0, 0.331], ["Au", "2h", 0.5, 0.5, 0.1695]], "relaxed_in": "r²SCAN", "before_relaxation": {"source": "a calculated one from the Open Quantum Materials Database", "space_group": "P4/mmm", "cell": {"a": 3.563, "c": 8.816}, "sites": [["Hf", "1a", 0, 0, 0], ["Hf", "1d", 0.5, 0.5, 0.5], ["Ag", "2g", 0, 0, 0.3325], ["Au", "2h", 0.5, 0.5, 0.1676]]}}, "notes_on_the_results": {"notes": ["The magnetic order is undecided, since the lowest states are too close to rank with confidence. DFT often gives a metal weak moments that the real one lacks, so this one's may not be real."]}, "run_times": {"relaxation_and_ground_state": ["The learned potential PET-MAD, first guess at the structure, which DFT may not use (6 atoms): 13 s on 4 vCPUs (AMD EPYC).", "Our DFT code, r²SCAN single point, 11 runs: from 9 s (6 atoms, 100 k-points, spin-polarised) to 2.6 min (12 atoms, 144 k-points, spin-polarised, light settings) on 4 vCPUs (Intel Xeon), summing to 10 min.", "Our DFT code, r²SCAN single point (12 atoms, 392 k-points, spin-polarised): 51 s on 16 vCPUs (Intel Xeon).", "Our DFT code, r²SCAN relaxation, 2 runs (6 atoms, spin-polarised): 10 s (784 k-points, 4 steps) and 19 s (384 k-points, 5 steps) on 16 vCPUs.", "Our DFT code, r²SCAN single point with band energies (12 atoms, 392 k-points, bands at 130 k-points, spin-polarised): 66 s on 16 vCPUs (Intel Xeon).", "Our DFT code, r²SCAN single point with density of states (12 atoms, 98 k-points, 784-point k-mesh for the density of states, spin-polarised): 30 s on 16 vCPUs (Intel Xeon).", "Our DFT code, r²SCAN+SOC single point with density of states (12 atoms, 98 k-points, 784-point k-mesh for the density of states): 87 s on 16 vCPUs (Intel Xeon).", "Together these used 1.9 vCPU-hours."]}}